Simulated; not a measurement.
{"formula": "NiIr", "space_group": "P4/mmm", "property": "magnetic ground state among collinear orders", "method": {"name": "r²SCAN", "program": "dft", "known_error": "On metals of V to Ni other than oxides and halides in our tests, it told rightly whether a magnet has a net moment or is an antiferromagnet in 82 of 96, made strong magnets' net moments 14% too large on average, and gave moments to 13 of 22 that have no magnetic order. Its competing phases and elements may have used any of our builds. Put on one zero, their energies agreed within 0.13 meV per atom in nine of ten, but about one magnetic run in fifty ended in another state."}, "notes": ["The moments are spins alone, and a site's is that within a sphere whose radius is about 0.4 of its atom's shortest bond.", "The values with spin–orbit coupling rest on a further run, with no atom moved and the spins started along c. All the others leave it out.", "Plain r²SCAN's moments in the antiferromagnetic metals that we tested were about right where the measured ones are large, but 1 to 2 μB too high where those are about 2 μB or less. Plain r²SCAN also gives moments, small or large, to many metals that have no magnetic order."], "caution": "Some of these results are doubtful; see the notes after them.", "structure": {"cell": {"a": 2.653, "c": 3.541}, "sites": [["Ni", "1a", 0, 0, 0], ["Ir", "1d", 0.5, 0.5, 0.5]], "relaxed_in": "r²SCAN", "starting_structure": "a calculated one from the Alexandria database"}, "values": {"magnetic_order": "antiferromagnetic", "kind_of_order_is_decided_in_this_method": true, "net_moment_μB_per_formula_unit": 0.0, "site_moments_μB": {"Ni": [0.54, -0.54]}, "with_spin_orbit": {"sizes_of_spin_moments_μB": {"Ni": 0.37}}, "without_it_on_the_same_k_points": {"sizes_of_spin_moments_μB": {"Ni": 0.54}}, "list_of_orders": [{"order": "the ground state's order (spins opposed in all of the Ni–Ni pairs at 2.65 Å)", "energy_meV_per_magnetic_atom": -6.7}, {"order": "no moments", "energy_meV_per_magnetic_atom": 0}]}, "ground_state": {"method": "r²SCAN", "program": "dft", "energy_above_hull_meV_per_atom": 71}, "notes_on_the_results": {"notes": ["By their coarse meshes of k-points, the list's energies can be several meV off.", "The crystal lies 71 meV per atom above another structure of this formula, one from Alexandria in space group I4_1/amd.", "Spins are opposed in all of the Ni–Ni pairs at 2.65 Å and in all at 3.54 Å. The spins form alternating (111) layers, 1.7 Å apart. DFT often gives a metal weak moments that the real one lacks, so this one's may not be real.", "This is the lowest state found from eight collinear starts. The list's distances and energies, per Ni, are from rougher runs with fewer k-points, on the structure relaxed from parallel spins. With the two compared states relaxed and with the full k-points, this state lies 6.9 meV per Ni below the state without moments."]}}